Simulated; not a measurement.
{"formula": "Y4RuPt", "space_group": "C2/c", "property": "Bader charges", "method": {"name": "r²SCAN, with Bader's analysis of the density", "program": "our DFT code", "known_error": "In our tests on over 100 crystals, our DFT code's and VASP's mean charges of an element differed by 0.01 e in the median, and by about 0.3 e at most, in perchlorates, where our DFT code's match a calculation with all the electrons."}, "notes": ["Sites are numbered by element in the order of the structure's list, and are given only where an element's atoms differ by 0.05 e or more.", "A Bader charge is not an oxidation state: in a salt it's usually smaller, and in an alloy it also counts how the atoms share the space.", "Our own script averages the atoms' charges, and gives any maximum of the density on a bond between two like atoms of a non-metal or metalloid to those atoms.", "Electrons between the atoms, as in an electride, count as an atom's unless the density has a maximum there.", "The values leave out spin–orbit coupling."], "structure": {"cell": {"a": 9.01, "b": 13.028, "c": 6.386, "beta": 124.93}, "sites": [["Y", "8f", 0.1281, 0.1769, 0.1], ["Y", "8f", 0.2014, 0.4374, 0.2744], ["Ru", "4e", 0, 0.998, 0.25], ["Pt", "4e", 0, 0.6352, 0.25]], "relaxed_in": "r²SCAN", "starting_structure": "a calculated one from the Alexandria database"}, "values": {"mean_charges_e": {"Y": 1.32, "Ru": -2.45, "Pt": -2.83}, "charges_of_unlike_sites_e": {"Y1": 1.37, "Y2": 1.28}, "mean_basin_volumes_Å3": {"Y": 20.2, "Ru": 32.1, "Pt": 40.5}}, "ground_state": {"method": "r²SCAN", "program": "our DFT code", "energy_above_hull_meV_per_atom": 21, "magnetic_order": "none"}, "run_times": {"this_property": ["Our DFT code, r²SCAN single point with Bader charges (12 atoms, 320 k-points): 17 s on 16 vCPUs (AMD EPYC)."]}}